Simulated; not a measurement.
{"material": "amorphous HfSiO₄", "defect": "Si in place of Hf", "method": "These results are calculated by density functional theory, in the hybrid HSE06 unless a key names another functional. The film is modelled by 6 periodic cells, with no surface, which were chosen from 8 for a low energy, a wide gap and few dangling bonds. First the learned potential PET-MAD-S 1.6 quenched them from the melt at about 70 K/ps, with springs to keep hot anions from pairing. r²SCAN then aged each by keeping whichever of over 100 local disturbances lowered it, and r²SCAN+rVV10 relaxed it to zero stress. Plain r²SCAN then relaxed its atoms once more. Each site is a random Hf atom of a cell. The film only relaxes about the defect, and isn't melted or annealed with it, so an impurity that was there during growth may be bonded otherwise. Our plane-wave PAW DFT code relaxed each charge at fixed volume and spin, first in r²SCAN (500 eV) from distorted starts and from the neighbouring charges' structures, and then in HSE06 (450 eV) from the best of those, at Γ. Spin–orbit coupling and zero-point motion are left out. Charged cells have Kumagai and Oba's correction, and vertical levels that of Gake et al., both in our own code, with the film's dielectric constants from perturbation theory in r²SCAN, at Γ in one to three of its cells.", "known_error": "In our tests, mostly on vacancies, H and main-group guests in oxides and nitrides, a site's thermodynamic level in HSE06 moved by 0.05 eV in VASP at the same structures (root mean square), by 0.2 in a cell four times as large, and by 0.2 with 60% more starts, which moved a mean of six sites by 0.1. Most hardly moved, and a few by 1 eV or more. Those starts moved HSE06's vertical levels by 0.4 eV, and formation energies in both HSE06 and r²SCAN by 0.2, apart from two sites in Si₃N₄. Where we compared them, HSE06's gaps of such cells lay from about 1.5 eV under measured ones (SiO₂ and AlN) to about 1 over (Nb₂O₅), so whether a level near an edge is in a real film's gap isn't settled.", "check_against_measurements": "In HSE06, eleven vertical levels in amorphous oxides were 0.9 eV from measured absorption, photoemission and detrapping energies (root mean square), which misses our bar of 0.6, though an absorption also has the attraction that these leave out. The error in a change was 1.2 eV, against 2.1 for predicting none. HSE06's thermodynamic levels in two silicate glasses failed against redox potentials in melts: under 80% of pairs were in order, and changes were worse than predicting none. A melt compensates each charge and these cells don't, and the errors follow the defect's charge, by about 1 eV for each unit.", "definitions": "A level is the Fermi level at which two relaxed charges are equal in energy, whatever barrier lies between them. A vertical level keeps the atoms of its first charge, and has no attraction between electron and hole. Each method's edges are its own highest filled and lowest empty levels of the same cell with nothing added. They can be tail states, and they and the film's own traps can lie on the miscoordinated atoms that a fast quench leaves. U is the level at which a charge gains an electron less that at which it loses one. It is given only at sites where every carrier is on or beside the defect, and the spin on the Si changes in both steps with no bond between anions made or broken, so its mean needn't be the difference of the mean levels. A carrier counts as spread if under about half of it lies in a sphere of 15 atoms' volume. So small a cell can't hold a shallow, hydrogen-like state. A state with no unpaired electron is spin-restricted. Each method has its own state of each charge, which is the lowest that it found, except that one with a spread carrier has to be 0.7 eV lower to count, and one with a carrier trapped elsewhere 0.5 eV. Charges that weren't tried can be lower, as the film itself can trap further carriers. A bond is any contact within 0.45 Å of the covalent radii's sum that no third atom bridges at over 80°. Formation energies have the Fermi level at the method's own valence edge, and exchange atoms with Si and hcp Hf. They leave out what the glass itself gained, where undoing the defect shows a gain. If the Si held all the change, its formal valence would be the charge plus 4. An atom's spin or share is that in its Voronoi cell.", "charges_tried": ["+1", "0", "−1", "−2"], "site": "6 of 6", "place_angstrom": [10.75, 2.57, 1.66], "bonds_of_the_Hf_that_was_there_in_r2scan": "O at 1.98, O at 2.06, O at 2.06, O at 2.10, O at 2.20, O at 2.21 Å", "the_host_cells_atoms_by_number_of_bonds_in_r2scan": {"Hf": {"5": 3, "6": 12, "7": 3}, "O": {"2": 36, "3": 36}, "Si": {"4": 18}}, "structure_before_relaxing_made_from_the_r2scan_host": {"lattice_angstrom": [[11.503, -0.005, 0.246], [-0.005, 11.708, -0.087], [0.246, -0.087, 11.244]], "positions_angstrom": {"Hf1": [4.73, 9.12, 5.4], "Hf2": [11.22, 11.03, 1.56], "Hf3": [3.26, 10.63, 8.06], "Hf4": [6.1, 2.56, 10.02], "Hf5": [11.15, 4.14, 5.41], "Hf6": [0.31, 0.24, 9.45], "Hf7": [7.0, 9.18, 3.42], "Hf8": [7.96, 3.81, 1.02], "Hf9": [5.01, 0.48, 4.88], "Hf10": [8.44, 10.36, 5.98], "Hf11": [3.76, 6.9, 3.51], "Hf12": [0.2, 5.58, 2.58], "Hf13": [6.19, 4.19, 4.73], "Hf14": [1.15, 3.53, 7.86], "Hf15": [9.31, 4.44, 9.1], "Hf16": [8.78, 1.14, 3.91], "Hf17": [2.84, 3.65, 4.81], "O18": [5.08, 11.12, 8.54], "O19": [7.39, 2.62, 5.31], "O20": [8.07, 10.08, 10.47], "O21": [9.92, 3.2, 11.4], "O22": [4.56, 1.51, 2.3], "O23": [4.51, 2.45, 4.93], "O24": [8.38, 10.76, 4.04], "O25": [1.13, 10.72, 4.95], "O26": [1.14, 11.14, 7.56], "O27": [5.47, 7.88, 3.83], "O28": [8.85, 7.53, 6.06], "O29": [4.18, 7.17, 1.52], "O30": [2.45, 2.82, 10.64], "O31": [10.13, 10.99, 9.15], "O32": [10.37, 10.15, 6.42], "O33": [10.85, 6.95, 7.58], "O34": [1.98, 6.53, 2.33], "O35": [0.61, 4.25, 0.92], "O36": [5.68, 4.45, 6.58], "O37": [0.27, 2.0, 8.65], "O38": [9.81, 2.66, 5.28], "O39": [4.0, 8.75, 7.37], "O40": [4.64, 1.43, 10.72], "O41": [2.02, 6.72, 7.61], "O42": [6.63, 2.12, 0.71], "O43": [2.31, 2.56, 3.18], "O44": [0.53, 8.11, 9.31], "O45": [8.84, 2.58, 2.45], "O46": [6.76, 9.24, 5.72], "O47": [8.51, 5.93, 8.13], "O48": [2.34, 0.88, 1.07], "O49": [6.34, 3.58, 2.67], "O50": [1.36, 5.11, 4.4], "O51": [9.48, 10.23, 1.32], "O52": [10.56, 0.79, 2.93], "O53": [6.78, 1.02, 3.3], "O54": [6.97, 9.44, 1.51], "O55": [10.72, 6.71, 1.57], "O56": [3.85, 10.98, 6.02], "O57": [3.78, 7.14, 5.62], "O58": [7.65, 5.52, 4.67], "O59": [10.01, 5.72, 10.44], "O60": [7.64, 3.94, 10.27], "O61": [2.98, 5.41, 11.24], "O62": [4.44, 6.16, 8.07], "O63": [8.8, 0.68, 6.1], "O64": [1.87, 8.01, 0.22], "O65": [6.29, 0.24, 6.39], "O66": [1.07, 8.8, 6.71], "O67": [2.98, 0.01, 3.55], "O68": [2.47, 0.39, 9.62], "O69": [3.12, 4.03, 7.05], "O70": [11.27, 0.98, 0.4], "O71": [0.74, 10.19, 10.8], "O72": [3.01, 9.03, 3.99], "O73": [6.84, 1.36, 8.74], "O74": [4.89, 3.74, 9.03], "O75": [7.73, 10.74, 7.99], "O76": [4.26, 5.01, 4.05], "O77": [1.16, 2.95, 5.82], "O78": [8.34, 5.67, 1.42], "O79": [8.46, 7.83, 3.58], "O80": [10.28, 5.95, 4.47], "O81": [1.17, 4.69, 9.47], "O82": [10.96, 4.36, 7.49], "O83": [5.42, 10.47, 3.91], "O84": [8.8, 7.98, 0.19], "O85": [8.98, 8.61, 8.41], "O86": [11.08, 3.72, 3.33], "O87": [8.7, 2.96, 7.78], "O88": [1.09, 10.15, 2.43], "O89": [2.82, 9.36, 9.46], "Si90": [2.98, 1.28, 2.51], "Si91": [8.6, 2.3, 6.36], "Si92": [3.53, 7.18, 7.22], "Si93": [1.56, 8.88, 10.3], "Si94": [0.46, 10.25, 6.33], "Si95": [6.07, 2.03, 2.23], "Si96": [6.41, 0.03, 7.99], "Si97": [2.75, 6.85, 0.89], "Si98": [9.26, 7.24, 7.6], "Si99": [3.07, 1.34, 10.81], "Si100": [0.71, 7.64, 7.78], "Si101": [1.84, 4.31, 10.87], "Si102": [9.43, 6.55, 0.59], "Si103": [4.55, 4.57, 7.71], "Si104": [8.79, 6.67, 4.64], "Si105": [8.82, 10.08, 9.07], "Si106": [8.27, 9.43, 0.6], "Si107": [2.06, 10.32, 3.7], "Si108": [10.75, 2.57, 1.66]}}, "gap_in_hse06_ev": 5.85, "gap_in_r2scan_ev": 4.68, "levels": [{"charges": "+1/0", "above_valence_edge_in_hse06_ev": 0.62, "below_conduction_edge_in_hse06_ev": 5.23, "above_valence_edge_in_r2scan_ev": -0.1, "notes_on_hse06": ["Here the spin changes on the atoms beside the Si, and hardly on the Si itself."]}, {"charges": "0/−1", "above_valence_edge_in_hse06_ev": 5.27, "below_conduction_edge_in_hse06_ev": 0.58, "above_valence_edge_in_r2scan_ev": 4.88, "notes_on_hse06": ["Here a carrier lies mainly on the film's atoms beyond the defect's first neighbours at charge −1, in a trap that the film has anyway or that the defect made."]}, {"charges": "−1/−2", "above_valence_edge_in_hse06_ev": 5.09, "below_conduction_edge_in_hse06_ev": 0.76, "above_valence_edge_in_r2scan_ev": 3.71, "notes_on_hse06": ["Here a carrier lies mainly on the film's atoms beyond the defect's first neighbours at charge −1, in a trap that the film has anyway or that the defect made."]}, {"charges": "0/−2", "above_valence_edge_in_hse06_ev": 5.18, "below_conduction_edge_in_hse06_ev": 0.67, "above_valence_edge_in_r2scan_ev": 4.29}], "vertical_levels": [{"from_charge": "+1", "to_charge": "0", "above_valence_edge_in_hse06_ev": 3.06, "below_conduction_edge_in_hse06_ev": 2.8}, {"from_charge": "−2", "to_charge": "−1", "above_valence_edge_in_hse06_ev": 2.75, "below_conduction_edge_in_hse06_ev": 3.1}], "states_in_hse06": [{"charge": "+1", "unpaired_electrons": 1, "carriers": "on or beside the defect", "lowest_of_the_charges_tried_at_fermi_levels": "below 0.62 eV", "formation_energy_in_r2scan_ev": 3.57, "correction_included_in_hse06_ev": -0.1, "bonds_of_the_added_Si": "O at 1.66, O at 1.72, O at 1.73, O at 1.73, O at 1.82 Å", "atoms_with_most_spin": [{"atom": "O86", "spin": 0.73, "from_the_added_atom_angstrom": 1.7, "bonds": "Si at 1.72, Hf at 2.22 Å"}, {"atom": "O35", "spin": 0.21, "from_the_added_atom_angstrom": 3.1, "bonds": "Si at 1.60, Hf at 1.98 Å"}], "other_minima": [{"uncorrected_energy_over_this_in_hse06_ev": 0.13, "unpaired_electrons": 1}], "unpaired_electrons_tried_in_either_method": [1], "starts": {"HSE06": 5, "r²SCAN": 12}, "largest_force_ev_per_angstrom": 0.028, "relaxed_positions_of_atoms_that_moved_over_0.15_angstrom": {"Hf5": [11.15, 4.21, 5.72], "Hf12": [0.23, 5.37, 2.49], "Hf14": [1.26, 3.49, 8.07], "Hf16": [8.59, 1.03, 3.91], "O19": [7.46, 2.58, 5.19], "O20": [8.06, 9.9, 10.45], "O21": [9.92, 2.91, 11.55], "O22": [4.46, 1.64, 2.23], "O28": [8.92, 7.28, 5.98], "O30": [2.49, 2.9, 10.37], "O35": [0.91, 4.35, 0.93], "O37": [0.17, 2.05, 8.8], "O38": [9.91, 2.78, 5.22], "O43": [2.24, 2.45, 3.34], "O45": [8.76, 2.4, 2.39], "O47": [8.55, 6.03, 8.25], "O48": [2.27, 1.04, 1.01], "O50": [1.19, 4.87, 4.32], "O51": [9.47, 10.02, 1.31], "O52": [10.36, 0.75, 2.8], "O53": [6.64, 0.97, 3.24], "O54": [6.98, 9.25, 1.51], "O59": [10.06, 5.48, 10.57], "O61": [3.14, 5.5, 11.21], "O65": [6.35, 0.14, 6.28], "O70": [11.04, 0.95, 0.52], "O73": [6.75, 1.5, 8.54], "O74": [4.95, 3.87, 9.12], "O77": [1.16, 3.0, 6.04], "O80": [10.2, 5.63, 4.36], "O81": [1.26, 4.87, 9.49], "O82": [11.06, 4.43, 7.7], "O84": [8.82, 7.81, 0.14], "O85": [8.91, 8.73, 8.15], "O86": [11.14, 3.24, 2.49], "O87": [8.75, 3.07, 7.64], "Si91": [8.68, 2.36, 6.25], "Si101": [2.0, 4.41, 10.82], "Si104": [8.77, 6.48, 4.55], "Si106": [8.27, 9.24, 0.57], "Si108": [10.25, 2.08, 1.57]}}, {"charge": "0", "unpaired_electrons": 0, "lowest_of_the_charges_tried_at_fermi_levels": "above 0.62 eV and below 5.18 eV", "formation_energy_in_r2scan_ev": 3.47, "bonds_of_the_added_Si": "O at 1.61, O at 1.61, O at 1.66, O at 1.66 Å", "other_minima": [{"uncorrected_energy_over_this_in_hse06_ev": 0.26, "unpaired_electrons": 0}], "unpaired_electrons_tried_in_either_method": [0], "starts": {"HSE06": 3, "r²SCAN": 13}, "largest_force_ev_per_angstrom": 0.026, "relaxed_positions_of_atoms_that_moved_over_0.15_angstrom": {"Hf2": [11.17, 11.15, 1.45], "Hf10": [8.38, 10.31, 6.12], "Hf12": [0.32, 5.46, 2.49], "Hf15": [9.38, 4.58, 9.02], "Hf16": [8.55, 1.08, 4.14], "O21": [10.14, 3.08, 12.18], "O26": [1.14, 10.97, 7.55], "O30": [2.47, 2.93, 10.38], "O33": [10.7, 6.91, 7.93], "O35": [0.87, 4.42, 0.93], "O39": [3.78, 8.76, 7.32], "O41": [1.92, 6.62, 7.48], "O44": [0.75, 8.13, 9.28], "O45": [8.65, 2.77, 2.94], "O47": [8.35, 6.04, 8.26], "O48": [2.32, 1.05, 0.99], "O52": [10.34, 1.0, 2.86], "O55": [10.66, 6.63, 1.7], "O59": [10.01, 5.55, 10.6], "O60": [7.91, 3.78, 10.36], "O61": [3.1, 5.5, 11.07], "O66": [0.81, 8.64, 6.6], "O69": [3.21, 3.97, 7.17], "O70": [11.17, 0.9, 0.25], "O73": [6.72, 1.51, 8.58], "O74": [5.11, 3.95, 9.12], "O75": [7.66, 10.86, 8.07], "O80": [10.28, 5.78, 4.48], "O85": [8.82, 8.76, 8.2], "O86": [11.15, 3.53, 3.31], "O88": [1.05, 10.34, 2.39], "O89": [2.97, 9.48, 9.6], "Si108": [10.21, 2.59, 2.4]}}, {"charge": "−1", "unpaired_electrons": 1, "carriers": "some trapped elsewhere in the film", "formation_energy_in_r2scan_ev": 8.35, "correction_included_in_hse06_ev": 0.36, "bonds_of_the_added_Si": "O at 1.61, O at 1.62, O at 1.64, O at 1.65 Å", "atoms_with_most_spin": [{"atom": "Hf9", "spin": 0.35, "from_the_added_atom_angstrom": 5.9, "bonds": "O at 2.00, O at 2.05, O at 2.07, O at 2.15, O at 2.28, O at 2.73 Å"}, {"atom": "Hf16", "spin": 0.26, "from_the_added_atom_angstrom": 2.9, "bonds": "O at 2.05, O at 2.07, O at 2.07, O at 2.14, O at 2.22, O at 2.40, O at 2.60 Å"}], "other_minima": [{"uncorrected_energy_over_this_in_hse06_ev": 0.19, "unpaired_electrons": 1}, {"uncorrected_energy_over_this_in_hse06_ev": 0.52, "unpaired_electrons": 1, "carriers": "on or beside the defect"}], "unpaired_electrons_tried_in_either_method": [1], "starts": {"HSE06": 3, "r²SCAN": 18}, "largest_force_ev_per_angstrom": 0.049, "relaxed_positions_of_atoms_that_moved_over_0.15_angstrom": {"Hf2": [11.17, 11.17, 1.48], "Hf3": [3.38, 10.63, 8.18], "Hf4": [6.27, 2.54, 10.09], "Hf8": [8.01, 3.82, 1.2], "Hf9": [5.31, 0.61, 5.14], "Hf10": [8.53, 10.21, 6.04], "Hf12": [0.3, 5.4, 2.53], "Hf14": [1.2, 3.52, 8.0], "Hf16": [8.31, 1.01, 4.13], "O18": [5.19, 10.93, 8.82], "O19": [7.26, 2.52, 5.37], "O21": [10.15, 3.1, 12.27], "O22": [4.33, 1.99, 2.08], "O25": [1.31, 10.8, 4.95], "O26": [1.26, 10.99, 7.57], "O30": [2.48, 2.92, 10.34], "O32": [10.49, 10.24, 6.32], "O35": [0.92, 4.34, 1.0], "O38": [9.71, 2.69, 5.53], "O43": [2.19, 2.5, 3.37], "O45": [8.58, 2.7, 2.97], "O48": [2.26, 1.1, 1.0], "O49": [6.28, 3.73, 2.65], "O52": [10.34, 0.96, 2.86], "O53": [6.46, 1.09, 3.24], "O55": [10.67, 6.54, 1.66], "O56": [4.02, 11.0, 6.17], "O59": [9.96, 5.55, 10.53], "O60": [7.91, 3.79, 10.42], "O61": [3.12, 5.46, 11.14], "O63": [8.66, 0.62, 6.21], "O65": [6.09, 0.75, 6.98], "O66": [1.02, 8.71, 6.53], "O67": [3.07, 0.02, 3.34], "O69": [3.19, 3.95, 7.19], "O70": [11.17, 0.88, 0.23], "O73": [7.14, 1.0, 9.36], "O74": [5.18, 3.79, 9.03], "O77": [1.17, 3.03, 5.96], "O80": [10.21, 5.81, 4.52], "O83": [5.49, 10.54, 4.05], "O85": [9.08, 8.66, 8.3], "O86": [11.06, 3.52, 3.41], "O87": [8.4, 2.97, 7.88], "O88": [1.04, 10.32, 2.42], "Si91": [8.46, 2.25, 6.48], "Si95": [5.88, 2.21, 2.22], "Si96": [6.46, -0.01, 8.33], "Si108": [10.16, 2.55, 2.49]}}, {"charge": "−2", "unpaired_electrons": 0, "carriers": "on or beside the defect", "lowest_of_the_charges_tried_at_fermi_levels": "above 5.18 eV", "formation_energy_in_r2scan_ev": 12.06, "correction_included_in_hse06_ev": 1.15, "bonds_of_the_added_Si": "O at 1.68, O at 1.71, O at 1.78, Hf at 2.81 Å", "other_minima": [{"uncorrected_energy_over_this_in_hse06_ev": 0.2, "unpaired_electrons": 0, "carriers": "some trapped elsewhere in the film"}, {"uncorrected_energy_over_this_in_hse06_ev": 0.26, "unpaired_electrons": 0}], "unpaired_electrons_tried_in_either_method": [0, 2], "starts": {"HSE06": 3, "r²SCAN": 22}, "largest_force_ev_per_angstrom": 0.035, "relaxed_positions_of_atoms_that_moved_over_0.15_angstrom": {"Hf2": [11.12, 11.47, 1.58], "Hf4": [6.26, 2.64, 10.02], "Hf8": [8.2, 3.69, 1.13], "Hf10": [8.34, 10.25, 6.13], "Hf12": [0.29, 5.43, 2.47], "Hf15": [9.45, 4.53, 8.98], "Hf16": [8.74, 0.93, 4.07], "O18": [4.99, 11.25, 8.49], "O21": [10.36, 3.45, 12.11], "O22": [4.55, 1.68, 2.17], "O24": [8.14, 10.62, 4.22], "O26": [1.11, 11.03, 7.43], "O30": [2.54, 3.01, 10.29], "O31": [10.07, 10.86, 8.94], "O32": [10.32, 10.13, 6.25], "O33": [10.72, 6.97, 7.89], "O35": [1.05, 4.36, 1.0], "O39": [3.79, 8.79, 7.3], "O40": [4.68, 1.6, 10.59], "O44": [0.63, 8.3, 9.3], "O45": [8.97, 2.29, 2.57], "O46": [6.63, 9.12, 5.81], "O48": [2.36, 1.14, 0.91], "O49": [6.5, 3.53, 2.72], "O52": [10.37, 0.19, 3.49], "O55": [10.64, 6.57, 1.63], "O57": [3.6, 7.15, 5.57], "O60": [8.04, 3.7, 10.34], "O61": [2.99, 5.65, 10.98], "O63": [8.74, 0.62, 6.25], "O64": [1.88, 8.18, 0.25], "O66": [0.87, 8.68, 6.58], "O67": [3.05, 0.08, 3.43], "O68": [2.45, 0.54, 9.5], "O69": [3.21, 4.0, 7.23], "O70": [10.62, 0.85, 0.02], "O71": [0.8, 10.39, 10.78], "O72": [2.98, 9.07, 3.83], "O73": [6.76, 1.48, 8.59], "O74": [5.2, 4.01, 9.12], "O75": [7.58, 10.78, 8.08], "O81": [0.97, 4.75, 9.51], "O85": [8.73, 8.67, 8.25], "O88": [1.17, 10.45, 2.22], "O89": [2.91, 9.53, 9.52], "Si90": [2.98, 1.39, 2.39], "Si93": [1.62, 9.08, 10.34], "Si94": [0.41, 10.19, 6.19], "Si99": [3.1, 1.51, 10.64], "Si101": [1.9, 4.45, 10.78], "Si107": [2.06, 10.39, 3.53], "Si108": [10.67, 2.5, 2.07]}}]}